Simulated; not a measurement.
{"formula": "Cs5As2Br2", "space_group": "Cmce", "property": "refractive index and optical absorption", "method": {"name": "r²SCAN+rVV10 by independent particles, moved to HSE06's gap, without excitons, local fields, phonons or spin–orbit coupling", "program": "dft", "known_error": "We have no test on magnets, and in our tests on 54 other crystals with direct gaps over 1.2 eV, it missed the refractive index measured below the gap by 3% on average."}, "notes": ["The onsets share the error of HSE06's gap. We have no test on such magnets, and in our tests on 44 magnetic insulators of 3d metals HSE06 missed the measured gap by 0.7 eV on average.", "The remaining notes are on the crystal's structure and ground state.", "r²SCAN+rVV10 can choose the wrong magnetic order, or give one to a crystal that really has none."], "caution": "Some of these results are doubtful; see the notes after them.", "values": {"refractive_index_at_long_wavelengths": 2.16, "electronic_permittivity": 4.67, "refractive_index_at_589_nm": 2.2, "refractive_index_at_589_nm_by_polarisation": {"along a": 2.19, "along b": 2.19, "along c": 2.2}, "birefringence_at_long_wavelengths": 0.263, "birefringence_at_589_nm": 0.02, "abbe_number": null, "onset_of_direct_absorption_at_1_per_μm_eV": 1.26, "onset_above_band_gap_eV": 0.55, "onset_of_direct_absorption_at_10_per_μm_eV": 1.3, "direct_absorption_at_589_nm_per_μm": 0.18, "efficiency_of_an_ideal_solar_cell_0.5_μm_thick_by_direct_absorption_percent": 8.2}, "structure": {"cell": {"a": 18.664, "b": 9.057, "c": 9.081}, "sites": [["Cs", "4a", 0, 0, 0], ["Cs", "16g", 0.1399, 0.1757, 0.3252], ["As", "8f", 0, 0.0938, 0.5935], ["Br", "8d", 0.2057, 0, 0]], "relaxed_in": "r²SCAN+rVV10", "starting_structure": "a calculated one from the Alexandria database"}, "ground_state": {"method": "r²SCAN+rVV10", "program": "dft", "energy_above_hull_meV_per_atom": 18, "magnetic_order": "antiferromagnetic"}, "notes_on_the_results": {"notes": ["Every transition is moved up by 0.44 eV, which makes the least direct gap 0.72 eV, as in HSE06. That is also its band gap, to within 0.02 eV.", "The transition across r²SCAN+rVV10's least direct gap is forbidden or nearly so: its Kane energy 2|p|²/m is under 0.01 eV. No transition at that point up to 3.0 eV higher has a mean Kane energy of 1 eV.", "Direct absorption that is under 1 per μm, but can still matter in a thick piece, begins at the least direct gap of 0.72 eV.", "Some polarisation reaches 1 per μm at 1.25 eV, but from 1.59 to 2.22 eV none does, and only at 2.32 eV do they all. By axis, it is first reached at 2.22 eV along a, 1.26 eV along b and 1.26 eV along c. In between, the strongest absorption falls back to 0.00 per μm, at 1.73 eV.", "Up to 8 eV, the mean ε₂, smoothed by 0.1 eV, has peaks of 4.5 at 1.4 eV, 2.1 at 2.4 eV, 2.2 at 3.0 eV and 4.8 at 4.9 eV.", "Light of 589 nm lies above the direct gap, so the index there is the real part of a complex one, which we haven't tested and which can change fast with the wavelength. The mean index doesn't rise from 656 nm to 486, where it is 2.04 and 1.77, so it has no Abbe number.", "Sunlight (AM1.5G) offers 60.3 mA/cm² above the band gap of 0.71 eV, of which a film 500 nm thick on a mirror, with no reflection at its front, absorbs 22.0. With only the radiative loss of a perfect absorber with that gap, a film's efficiency would be 8.2%. That is as uncertain as the absorption near the edge.", "The shift exceeds the gap that it corrects, so the strength of the absorption near the edge is uncertain. Where that absorption is strong, the index is uncertain too, even at long wavelengths. In a magnet one shift for all transitions is crude, and those within an ion's own shell, which colour many such crystals, are missing.", "The order of its spins splits polarisations that the given structure makes alike, so the spread of the onsets is unsure, and the birefringence may owe something to that order.", "A weaker band lies below the main absorption, and the onset at 1 per μm may be either's.", "The remaining notes are on the crystal's structure and ground state.", "In r²SCAN+rVV10, a gap as narrow as this crystal's is often half the real one, or less."]}, "run_times": {"this_property": ["HSE06 single point with band energies, 2 runs (36 atoms, 4 k-points, bands at 7 k-points, spin-polarised): 2.8 to 3.3 min each on 32 vCPUs (Intel Xeon).", "r²SCAN+rVV10 single point with independent-particle optics (36 atoms, 72 k-points, 36-point k-mesh for the optics, 430 bands, k·p interpolation between the k-points, spin-polarised): 10 min on 16 vCPUs (Intel Xeon).", "r²SCAN+rVV10 single point with independent-particle optics (36 atoms, 72 k-points, 1 k-point for the optics, 50 empty bands, spin-polarised): 9.3 min on 16 vCPUs (Intel Xeon).", "Together these used 8.4 vCPU-hours."]}}